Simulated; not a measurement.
{"formula": "AgSCN", "space_group": "C2/c", "property": "relaxed structure and formation energy", "method": {"name": "r²SCAN", "program": "dft", "known_error": "On compounds other than oxides and halides in our tests, it missed measured formation enthalpies by 0.06 eV per atom and volumes by 1.6% on average. Its competing phases and elements may have used one too. Put on one zero, their energies agreed within 0.13 meV per atom in nine of ten, but about one magnetic run in fifty ended in another state."}, "notes": ["The hull is built from a list of measured and predicted phases of these elements, in the same method. Most of those were relaxed by a learned potential and then loosely by DFT, which in a few left the potential's cell as it was.", "In our tests the cohesive energies of 22 transition metals missed by 0.4 eV per atom on average, and a compound carries its elements' errors in proportion.", "r²SCAN puts Cu's and Ag's filled d levels too high, so such a compound's gap is typically 0.6 to 1.1 eV too narrow, and can close."], "values": {"formation_energy_eV_per_atom": 0.213, "energy_above_hull_meV_per_atom": 268, "cohesive_energy_eV_per_atom": 4.34, "band_gap_eV": 2.69, "gap_is_direct": false, "least_direct_gap_eV": 2.94, "density_g_per_cm3": 3.85, "volume_Å3_per_atom": 17.88, "magnetic_order": "none", "dimensions_of_bonding": 3, "is_polar": false, "nearest_neighbours_Å": {"C–N": 1.17, "C–S": 1.64, "Ag–N": 2.14}, "neighbours": {"Ag": "1 N at 2.14 Å, 3 S (1 at 2.44, 1 at 2.94 and 1 at 3.08 Å) and 1 Ag at 3.06 Å [AgNS₃, with angles of 85 to 171°; 1 more S at 3.39 Å]", "C": "1 N at 1.17 Å and 1 S at 1.64 Å (N–C–S 179°)", "N": "1 C at 1.17 Å and 1 Ag at 2.14 Å (C–N–Ag 171°)", "S": "1 C at 1.64 Å and 3 Ag (1 at 2.44, 1 at 2.94 and 1 at 3.08 Å)"}, "shortest_distances_of_other_pairs_Å": {"Ag–C": 3.18}, "lowest_mixture_of_other_formulas": [{"formula": "N2", "space_group": "Pa-3", "share_of_atoms": 0.25, "formation_energy_eV_per_atom": -0.016, "structure_is_from": "the Materials Project"}, {"formula": "AgS2", "space_group": "Pa-3", "share_of_atoms": 0.25, "formation_energy_eV_per_atom": -0.08, "structure_is_by_analogy": true}, {"formula": "Ag2S", "space_group": "Cmcm", "share_of_atoms": 0.25, "formation_energy_eV_per_atom": -0.125, "structure_is_from": "the Materials Project"}, {"formula": "C", "share_of_atoms": 0.25}], "energy_above_that_mixture_meV_per_atom": 268}, "measured": ["Measured at an unlisted temperature: a = 8.792 Å, b = 7.998 Å, c = 8.207 Å and β = 93.75° (Zhu et al., Zeitschrift für Kristallographie - New Crystal Structures 218, 263, 2003; COD 8100412). The relaxed volume is 0.7% smaller. In the measured cell, the relaxed fractional coordinates put every atom within 0.11 Å of its measured place.", "The measured enthalpy of formation is 0.228 eV per atom, at 298 K, taken here to be of the form with space group C2/c (quoted by Wikipedia).", "A measured enthalpy of formation is usually for about 298 K, and from the elements in their standard states. It includes zero-point motion and the heat that the compound and its elements take up from 0 K, which a calculated formation energy leaves out.", "Measured on AgCSN (C2/c): band gap 3.4 eV (powder, nanostructure, diffuse reflectance).", "Measured: density 3.746 g/cm³.", "Measured: density 4 g/cm³.", "Measured: formation enthalpy 88 kJ/mol (298 K).", "Measured: formation enthalpy 21 kcal/mol, or 0.228 eV/atom (thiocyanate, 298 K).", "Measured: volume 17.71 Å³/atom (diffraction).", "Measured: volume 18.00 Å³/atom (293 K, diffraction)."], "structure": {"cell": {"a": 8.723, "b": 8.075, "c": 8.14, "beta": 94.03}, "sites": [["Ag", "8f", 0.0957, 0.1427, 0.0996], ["C", "8f", 0.1425, 0.3934, 0.6106], ["N", "8f", 0.0572, 0.2977, 0.548], ["S", "8f", 0.2392, 0.0311, 0.802]], "relaxed_in": "r²SCAN", "before_relaxation": {"source": "a measured one from the Crystallography Open Database", "space_group": "C2/c", "cell": {"a": 8.792, "b": 7.998, "c": 8.207, "beta": 93.75}, "sites": [["Ag", "8f", 0.1061, 0.148, 0.0952], ["C", "8f", 0.1453, 0.397, 0.6064], ["N", "8f", 0.0596, 0.2993, 0.5439], ["S", "8f", 0.2347, 0.0321, 0.807]]}}, "notes_on_the_results": {"notes": ["DFT reaches this structure both by itself and after a learned potential has taken the relaxation's first steps. No distortion of lower symmetry was looked for, except any that an order of spins or orbitals brings, so the crystal may be unstable against one.", "Through its 1 N and 3 S, Ag shares an edge with 1 Ag, and corners with 4 Ag (Ag–S–Ag 120 to 151°). That count leaves out C.", "The formation energy is relative to fcc Ag, graphite, N₂ molecules and orthorhombic S₈.", "Another structure of this formula, one from the Materials Project in space group Pnnm, lies 8 meV per atom above the crystal.", "No moments survive from a start with parallel spins.", "The band gap is indirect, from a point near k = (0.9, 0, −0.05) to Γ. The least direct gap lies at a point near k = (0.56, 0, −0.09). Here k is in the reciprocal axes of the conventional cell."]}, "run_times": {"relaxation_and_ground_state": ["r²SCAN single point, 2 runs (16 atoms, 32 k-points, spin-polarised): 17 s each on 4 vCPUs (AMD EPYC).", "r²SCAN single point (16 atoms, 147 k-points): 8 s on 16 vCPUs (AMD EPYC).", "r²SCAN relaxation, 2 runs (16 atoms, 32 k-points): 5 s (2 steps) and 14 s (9 steps) on 16 vCPUs (AMD EPYC).", "r²SCAN relaxation (16 atoms, 24 k-points, 6 steps): 15 s on 4 vCPUs (AMD EPYC).", "r²SCAN single point with band energies (16 atoms, 32 k-points, bands at 78 k-points): 10 s on 16 vCPUs (Intel Xeon).", "r²SCAN single point with band energies, 2 runs (16 atoms, 32 k-points): 10 s (bands at 10 k-points) and 16 s (bands at 21 k-points) on 4 vCPUs (AMD EPYC).", "Together these used 15 vCPU-minutes."]}}